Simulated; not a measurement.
{"material": "amorphous Sb₃₅Ge₁₀Se₅₅", "family": "infrared chalcogenide glasses", "design": {"base": "Se", "second": "Ge", "second_percent": 10, "third": "Sb", "third_percent": 35, "fourth": null, "fourth_percent": 0}, "nominal_atomic_percent": {"Ge": 10.0, "Sb": 35.0, "Se": 55.0}, "method": "One cell of this glass, which learned potentials quenched from the melt and DFT then relaxed. One cell's values scatter about the glass's. The melts were cooled under a load, which was chosen to bring six trial glasses near their measured densities. So fast a quench leaves more disorder than a real glass has, and the composition may really crystallise or unmix. VASP then calculated the cells in r²SCAN+rVV10 at one k-point, without spin. A cell counts as relaxed if no force is over 0.15 eV/Å. A learned potential proposes how the ions follow a strain or a field, and directions in which it slides are pinned. That can leave one cell's modulus a fifth too high. The moduli are Voigt's averages, an upper bound. Neighbours are counted within 0.4 Å of the sum of their covalent radii but not across four-membered rings, and their means are over the atoms. The mean bond length averages each kind of bond's median. The formation energy is from the elements' crystals and molecules, whose runs had their own cutoff and k-meshes, with no correction. The electrons' responses are plain r²SCAN's. The spectrum is of independent electrons on a finer mesh, with the empty bands raised by HSE06's shift. Tauc's line is fitted where α is 100,000 to 400,000 per cm. The index is at 1550 nm, from that spectrum alone. The index leaves out the defects' absorption, below the Tauc gap or under 0.25 eV in r²SCAN. A nearly gapless cell's index can be a fifth from the others'.", "check_against_measurements": {"summary": "Against measurements on chalcogenide films and glasses, this method's mean error, and its root-mean-square error in a change, were: density 3% low and 4% (32 cases, and 1 with no value); Young's modulus 14% low and 20% (32 cases); index 7% high and 11% (18 cases); dielectric constant κ 4% high and 24% (8 cases, and 2 with no value); Tauc gap 22% low and 29% (27 cases). Over amorphous materials of all sorts, they were 1% high and 2% for 50 bond lengths, and 1% high and 13% for 53 coordination numbers. Between like materials the Tauc gap did no better than predicting no change. There were too few cases to judge dielectric constant κ. No formation energy or thermal conductivity was compared.", "properties": {"density": {"bar": "met", "least_change_taken_as_resolved": "10%"}, "Young's modulus": {"bar": "missed, with an error in a change of 20%, against a bar of 13% and 44% for predicting no change", "least_change_taken_as_resolved": "22%"}, "refractive index": {"bar": "missed, with an error in a change of 11%, against a bar of 3.5% and 22% for predicting no change", "least_change_taken_as_resolved": "13%"}, "mean bond length": {"bar": "missed, with an error in a change of 2.7% among films, against a bar of 2% and 22% for predicting no change", "least_change_taken_as_resolved": "4%"}, "mean coordination number": {"bar": "missed, with an error in a change of 13% (15% among films), against a bar of 10% and 69% for predicting no change", "least_change_taken_as_resolved": "17%"}}, "failed": {"Tauc gap, between like materials": "an error in a change of 29%, against a bar of 9% and 24% for predicting no change"}}, "atoms_in_the_cell": {"Ge": 10, "Sb": 36, "Se": 56}, "density_g_per_cm3": 5.075, "youngs_modulus_gpa": 20.701, "mean_coordination": 2.706, "mean_bond_length_angstrom": 2.618, "formation_energy_ev_per_atom": -0.155, "static_dielectric_constant": 22.705, "refractive_index": 3.385, "tauc_gap_ev": 1.117, "bulk_modulus_gpa": 16.495, "shear_modulus_gpa": 8.019, "electronic_dielectric_constant": 10.508, "hse06_gap_between_levels_at_gamma_ev": 1.269, "failures": [], "structure_from_the_learned_potential": {"cubic_cell_side_angstrom": 14.395, "positions_angstrom": {"Ge": [[2.435, 1.447, 3.842], [2.771, 10.387, 7.848], [7.286, 1.007, 8.564], [9.181, 10.554, 13.07], [6.113, 13.96, 5.45], [11.743, 4.924, 12.493], [4.385, 2.438, 7.076], [11.208, 12.413, 1.261], [14.237, 2.339, 1.498], [1.033, 5.577, 12.168]], "Sb": [[6.27, 6.836, 12.315], [11.885, 14.265, 9.205], [9.758, 12.336, 9.739], [1.347, 12.95, 13.317], [0.478, 4.396, 6.385], [0.56, 2.069, 11.668], [1.31, 5.059, 2.55], [11.252, 0.103, 13.916], [1.689, 13.443, 9.474], [5.784, 5.472, 1.645], [3.823, 9.323, 4.144], [1.407, 8.081, 5.207], [5.998, 2.753, 12.521], [4.29, 7.382, 10.297], [7.827, 8.567, 3.541], [10.241, 8.093, 6.774], [5.784, 1.279, 2.457], [5.684, 12.225, 8.921], [11.923, 8.655, 11.589], [12.095, 1.058, 5.546], [12.309, 4.284, 8.923], [2.238, 7.944, 12.262], [13.659, 11.883, 3.672], [8.68, 1.828, 12.016], [3.348, 12.722, 1.043], [1.328, 9.31, 1.008], [7.432, 12.629, 0.942], [5.48, 9.357, 0.199], [12.22, 9.483, 3.393], [3.697, 4.536, 10.147], [7.736, 4.723, 7.042], [6.447, 8.693, 7.481], [14.017, 8.868, 8.112], [10.877, 4.318, 1.736], [9.539, 3.166, 8.726], [10.054, 4.493, 5.268]], "Se": [[10.97, 12.683, 3.592], [11.672, 9.722, 9.205], [12.757, 6.044, 7.024], [9.769, 4.662, 13.784], [12.151, 9.704, 5.975], [3.0, 11.221, 10.074], [2.597, 5.802, 4.706], [8.761, 3.723, 3.101], [11.114, 6.265, 10.603], [1.888, 11.03, 2.913], [3.224, 3.171, 2.433], [10.837, 12.033, 12.189], [6.785, 10.06, 9.74], [2.218, 1.816, 6.192], [9.966, 7.074, 4.292], [3.946, 14.041, 3.673], [13.789, 4.118, 4.025], [13.747, 12.974, 10.585], [6.923, 4.643, 10.968], [7.703, 14.194, 3.493], [6.184, 2.122, 5.585], [13.478, 6.095, 13.566], [13.518, 11.726, 1.014], [4.219, 4.749, 7.626], [11.778, 1.809, 1.727], [7.663, 7.226, 1.188], [6.965, 3.415, 0.508], [6.935, 11.348, 12.979], [2.884, 14.347, 11.678], [1.934, 3.632, 13.214], [4.718, 1.015, 8.925], [5.92, 10.859, 2.291], [0.321, 8.976, 10.803], [7.784, 13.232, 7.405], [13.509, 2.263, 7.425], [7.806, 14.085, 10.731], [8.449, 9.962, 6.315], [0.383, 0.569, 3.118], [7.986, 6.861, 8.579], [5.489, 14.323, 0.132], [4.408, 5.826, 13.805], [12.134, 13.22, 6.835], [9.838, 10.394, 0.959], [14.332, 0.7, 13.869], [9.247, 8.535, 11.959], [14.179, 7.799, 2.606], [3.504, 10.814, 13.588], [0.964, 4.81, 9.881], [5.893, 7.308, 4.669], [3.521, 7.982, 1.854], [0.679, 11.208, 7.168], [8.79, 0.671, 14.356], [4.558, 11.395, 6.628], [12.305, 2.746, 11.777], [9.729, 1.801, 6.439], [2.704, 8.028, 7.616]]}}, "structure_relaxed_by_dft": {"cubic_cell_side_angstrom": 14.611, "positions_angstrom": {"Ge": [[2.506, 1.284, 3.895], [2.902, 10.658, 7.949], [7.625, 0.593, 8.654], [9.291, 10.989, 13.565], [6.336, 14.266, 5.005], [11.747, 5.122, 12.686], [4.594, 2.322, 6.945], [11.331, 13.076, 1.439], [14.533, 2.144, 1.366], [0.783, 5.527, 12.242]], "Sb": [[5.899, 7.394, 12.712], [11.974, 14.362, 9.57], [10.075, 12.185, 10.209], [1.683, 12.546, 13.699], [0.611, 4.524, 6.497], [0.614, 1.877, 11.858], [0.926, 4.674, 2.561], [11.206, 0.411, 14.209], [1.635, 13.731, 9.451], [5.765, 5.505, 1.814], [3.457, 9.626, 4.166], [0.916, 8.328, 4.865], [5.813, 3.493, 12.169], [4.214, 7.038, 10.396], [8.108, 8.537, 4.002], [10.622, 8.138, 6.957], [5.827, 1.707, 2.046], [6.169, 12.039, 9.092], [11.939, 8.909, 11.876], [12.593, 0.962, 5.921], [12.466, 4.354, 9.211], [2.028, 7.886, 12.089], [13.626, 11.976, 3.652], [8.401, 2.448, 11.507], [3.807, 12.856, 1.068], [1.589, 9.891, 0.381], [7.304, 13.199, 0.746], [5.768, 9.286, 1.063], [12.112, 9.544, 3.379], [3.714, 4.184, 10.21], [7.876, 4.568, 6.896], [6.643, 8.326, 7.643], [14.579, 8.928, 7.929], [11.377, 4.559, 1.821], [9.261, 2.694, 8.698], [10.469, 4.288, 5.519]], "Se": [[11.295, 13.296, 3.804], [11.576, 10.051, 9.531], [13.408, 6.314, 7.136], [9.993, 4.915, 14.274], [12.244, 9.987, 5.909], [2.984, 11.574, 10.162], [2.143, 6.033, 4.755], [9.28, 4.022, 3.19], [11.123, 6.58, 10.896], [1.98, 11.244, 2.645], [3.144, 3.247, 2.685], [11.145, 12.204, 12.659], [7.188, 9.828, 9.888], [2.352, 1.634, 6.26], [10.394, 7.029, 4.626], [4.021, 14.081, 3.654], [13.919, 3.728, 4.357], [14.057, 13.41, 10.898], [7.447, 5.493, 11.949], [7.832, 0.319, 3.077], [6.235, 2.158, 5.269], [13.61, 6.077, 13.789], [13.449, 12.082, 1.012], [4.515, 4.575, 7.691], [12.042, 1.95, 1.785], [7.595, 7.289, 1.304], [7.132, 3.551, 0.71], [7.125, 11.712, 13.081], [2.806, 0.468, 11.388], [1.972, 3.692, 13.225], [5.175, 0.821, 8.694], [6.225, 10.714, 3.118], [0.174, 9.016, 10.683], [8.146, 13.117, 7.561], [13.686, 2.27, 8.018], [7.88, 14.56, 10.946], [8.54, 9.797, 6.471], [0.534, 0.388, 2.994], [8.397, 6.553, 8.517], [5.239, 0.319, 14.436], [4.327, 5.976, 14.218], [12.271, 13.332, 7.251], [9.541, 11.425, 1.337], [0.001, 0.602, 14.08], [9.481, 8.763, 12.937], [14.127, 7.998, 2.672], [3.696, 10.754, 13.639], [0.354, 4.89, 9.994], [6.404, 6.975, 5.024], [3.678, 8.014, 2.165], [0.933, 11.461, 6.995], [8.66, 0.613, 14.261], [4.961, 11.212, 6.884], [12.114, 3.039, 11.667], [10.104, 1.588, 5.91], [2.545, 8.278, 7.789]]}}, "run_times": ["melt and quench on a learned NEP in LAMMPS, and an anneal on PET-MAD-S 1.6, 6 runs (98 to 102 atoms): 1,357 to 1,708 s each on 4 vCPUs (AMD EPYC).", "r²SCAN+rVV10 relaxation in VASP, 6 runs (98 to 102 atoms): 1,109 to 2,164 s each on 16 vCPUs (AMD EPYC, Intel Xeon).", "r²SCAN response to a field in VASP, 4 runs (98 to 102 atoms): 2,508 to 3,272 s each on 16 vCPUs (AMD EPYC).", "r²SCAN+rVV10 force constants in VASP, 4 runs (98 to 102 atoms): 430 to 660 s each on 16 vCPUs (AMD EPYC, Intel Xeon).", "r²SCAN+rVV10 elastic constants in VASP, 6 runs (98 to 102 atoms): 871 to 1,330 s each on 16 vCPUs (AMD EPYC, Intel Xeon).", "HSE06 levels in VASP, 4 runs (98 to 102 atoms): 202 to 270 s each on 16 vCPUs (AMD EPYC).", "r²SCAN optical spectrum in VASP, 4 runs (98 to 102 atoms): 372 to 580 s each on 16 vCPUs (AMD EPYC, Intel Xeon)."]}